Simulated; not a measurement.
{"formula": "LaYAg2", "space_group": "P4/mmm", "property": "relaxed structure and formation energy", "method": {"name": "r²SCAN", "program": "dft", "known_error": "On alloys and other crystals with few anions or none in our tests, it missed measured formation enthalpies by 0.05 eV per atom and volumes by 1.5% on average. Its competing phases and elements may have used any of our builds. Put on one zero, their energies agreed within 0.13 meV per atom in nine of ten, but about one magnetic run in fifty ended in another state."}, "notes": ["A learned potential took the relaxation's first steps, and DFT finished it. No distortion of lower symmetry was looked for, except any that an order of spins or orbitals brings, so the crystal may be unstable against one.", "The hull is built from a list of measured and predicted phases of these elements, in the same method. Most of those were relaxed by a learned potential and then loosely by DFT, which in a few left the potential's cell as it was.", "In our tests the cohesive energies of 22 transition metals missed by 0.4 eV per atom on average, and a compound carries its elements' errors in proportion.", "The states at the Fermi level are averaged over about 0.1 eV.", "The formation energy is relative to double hcp La, hcp Y (ferromagnetic in r²SCAN, unlike the real metal; the moments lower that metal by about 40 meV per Y atom) and fcc Ag."], "structure": {"cell": {"a": 5.282, "c": 3.694}, "sites": [["La", "1a", 0, 0, 0], ["Y", "1c", 0.5, 0.5, 0], ["Ag", "2e", 0, 0.5, 0.5]], "relaxed_in": "r²SCAN", "before_relaxation": {"source": "a calculated one from the Alexandria database", "space_group": "P4/mmm", "cell": {"a": 5.326, "c": 3.677}, "sites": [["La", "1a", 0, 0, 0], ["Y", "1c", 0.5, 0.5, 0], ["Ag", "2e", 0, 0.5, 0.5]]}}, "values": {"formation_energy_eV_per_atom": -0.274, "energy_above_hull_meV_per_atom": 22, "cohesive_energy_eV_per_atom": 3.72, "band_gap_eV": 0.0, "states_at_fermi_level_per_eV_per_atom": 0.65, "unenhanced_sommerfeld_coefficient_mJ_per_K2_per_mol_of_atoms": 1.53, "density_g_per_cm3": 7.15, "volume_Å3_per_atom": 25.77, "magnetic_order": "none", "dimensions_of_bonding": 3, "is_polar": false, "nearest_neighbours_Å": {"La–Ag": 3.22, "Y–Ag": 3.22}, "neighbours": {"La": "8 Ag at 3.22 Å, 2 La at 3.69 Å and 4 Y at 3.74 Å", "Y": "8 Ag at 3.22 Å, 2 Y at 3.69 Å and 4 La at 3.74 Å", "Ag": "4 La at 3.22 Å, 4 Y at 3.22 Å and 6 Ag (2 at 3.69 and 4 at 3.74 Å)"}, "lowest_mixture_of_other_formulas": [{"formula": "YAg", "space_group": "Pm-3m", "share_of_atoms": 0.5, "formation_energy_eV_per_atom": -0.323, "structure_is_from": "the Materials Project"}, {"formula": "LaAg", "space_group": "Pnma", "share_of_atoms": 0.5, "formation_energy_eV_per_atom": -0.268, "structure_is_by_analogy": true}], "energy_above_that_mixture_meV_per_atom": 22}, "notes_on_the_results": {"notes": ["Another structure of this formula, one from Alexandria in space group P4/mmm too but with its atoms arranged differently, lies 15 meV per atom below the crystal. That structure has a formation energy of −0.290 eV per atom and 25.6 Å³ per atom, and is listed with 4 atoms in its primitive cell. On its own mesh of k-points, that structure's gap is zero in r²SCAN.", "No lower state came from starting with parallel or opposed spins."]}, "run_times": {"relaxation_and_ground_state": ["The learned potential PET-MAD, first guess at the structure, which DFT may not use (4 atoms): 9 s on 4 vCPUs (AMD EPYC).", "r²SCAN single point, 14 runs: from 7 s (4 atoms, 432 k-points, light settings) to 42 s (8 atoms, 216 k-points, spin-polarised, light settings) on 4 vCPUs (Intel Xeon), summing to 4.6 min.", "r²SCAN relaxation (4 atoms, 350 k-points, 4 steps): 10 s on 4 vCPUs (Intel Xeon).", "r²SCAN relaxation (4 atoms, 1,944 k-points, 6 steps): 28 s on 16 vCPUs (Intel Xeon).", "r²SCAN single point with band energies (4 atoms, 432 k-points, bands at 213 k-points): 10 s on 4 vCPUs (Intel Xeon).", "Together these used 28 vCPU-minutes."]}}